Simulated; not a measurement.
{"formula": "Ag2SnSe2", "space_group": "R-3m", "property": "Mössbauer parameters", "of": {"nucleus": "119Sn"}, "method": {"name": "r²SCAN", "program": "dft", "known_error": "In our tests its isomer shifts missed 27 measured ones by 0.12 mm/s on average, and its splittings were typically a quarter off, and too large for tin(II)."}, "notes": ["The parameters are for atoms at rest. Velocities are for the γ ray of 23.87 keV. The splitting has the sign of eQVzz, for the excited level's tabulated quadrupole moment Q of −132 mb (Stone, IAEA, INDC(NDS)-0833, 2021).", "The isomer shift is against CaSnO₃ or SnO₂, from the density at the nucleus by a straight line that is fitted to the measured shifts of 27 sites. How well it ranks similar crystals hasn't been tested.", "Spin–orbit coupling is left out, which can move the gradients at and beside Sn. In our tests it moved some heavy elements' by next to nothing, and Bi's in Bi₂Se₃ by over half.", "The remaining notes are on the crystal's structure and ground state.", "r²SCAN puts Cu's and Ag's filled d levels too high, so such a compound's gap is typically 0.6 to 1.1 eV too narrow, and can close."], "structure": {"cell": {"a": 4.238, "c": 22.061}, "sites": [["Ag", "6c", 0, 0, 0.2009], ["Sn", "3a", 0, 0, 0], ["Se", "6c", 0, 0, 0.4119]], "relaxed_in": "r²SCAN", "starting_structure": "a calculated one from the Alexandria database"}, "values": {"sites": {"Sn": {"isomer_shift_mm_per_s": 3.71, "quadrupole_splitting_mm_per_s": -0.21, "Vzz_1e21_V_per_m2": 2.55, "asymmetry": 0, "Vzz_axis": "along c"}}}, "ground_state": {"method": "r²SCAN", "program": "dft", "energy_above_hull_meV_per_atom": 89, "magnetic_order": "none"}, "notes_on_the_results": {"notes": ["By Löwdin's projections, Sn's valence shell holds 1.89 s and 1.72 p electrons, of which the p orbital along the axis of Vzz holds 0.56 electrons, and the two across it 0.58 each on average. These counts move charge from anions to cations, so they compare only between sites with like neighbours, and to about 0.03 electron. In our tests an imbalance of under 0.2 electron followed the gradient poorly. In a few test crystals an s electron was worth about +3.6 mm/s of shift, and a p electron −0.4."]}, "run_times": {"this_property": ["r²SCAN single point with electric field gradients (5 atoms, 4,000 k-points): 12 s on 16 vCPUs (AMD EPYC).", "r²SCAN single point with electric field gradients (5 atoms, 1,728 k-points): 17 s on 4 vCPUs (AMD EPYC).", "r²SCAN single point (5 atoms, 864 k-points): 14 s on 4 vCPUs (AMD EPYC).", "Together these used 5.3 vCPU-minutes."]}}